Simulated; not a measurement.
{"step": "Ni(CO)4* → Ni(CO)3* + CO*", "covered_by": "CH3*, 3 in the cell, or 3.2 a nm²", "face": "NiAl(110)", "about": "Part of a network of reactions for the thermal atomic layer deposition of NiAl on itself. The slab was cut from the crystal at rev-vdW-DF2's lattice (a = 2.881 Å), and is 6.2 Å thick, with its lowest 50% of atoms held and Al and Ni outermost. In rev-vdW-DF2 it had the lowest surface energy of 8 endings of 5 low-index faces that aren't polar, each in its smallest cell, at chemical potentials midway between those of the film's equilibria with its two neighbouring solids. In rev-vdW-DF2's tests of this slab with Cl, CO and an adatom, a finer k-mesh than the energies' moved an energy of adsorption by up to 0.02 eV (1.2%), a wider cell (where the site was the same) by 0.01 eV (1.1%), and more held layers by 0.04 eV (2.9%), where the percentages are of those energies' mean size.", "method": "Plane-wave PAW DFT in our DFT code. rev-vdW-DF2 made the structures and vibrations, from starts that learned potentials proposed, and r²SCAN+rVV10, optB88-vdW and RPBE are single points on those structures. optB88-vdW is close kin to rev-vdW-DF2, so their agreement shows little. RPBE has no dispersion, so it binds large fragments too weakly, to the slab and to each other. A star marks what is adsorbed. Energies are electronic, with no zero-point energy unless they say so. PET-MAD ran with D3 dispersion. The slab is Al32Ni32, with its lowest 32 atoms held, in a cell of 0.94 nm² by 22.5 Å, with a dipole correction. Its k-mesh is 2×2 shifted for structures and 3×3 for energies, which are extrapolated from a Gaussian smearing of 0.2 eV. Each energy had a search for lower electronic states. rev-vdW-DF2's also tested for a magnet, and the other methods have spin only where it found one. In a bond or a structure the slab's atoms are marked (s) and the layer's (l), and z is from the slab's highest atom under the layer alone. Atoms count as bonded within 1.22 times the sum of their covalent radii plus 0.1 Å, and hollows of different stacking aren't told apart. Wavenumbers are with the slab held still, so by the reduced mass the stretch of a bond to one of its atoms is too low, by up to about half where that atom is much the lighter. The layer is held still too, so the stretch of a heavy atom's bond to one of its light atoms can be several times too low. The layer's copies are spectators, and whatever the equation names is added to them. Every structure has that same count, which stay whole on the slab but are arranged anew, and its energy is taken against the layer alone, as its own search arranged it, which needn't be the lowest way. What is added can squeeze the spectators into the rest of a small cell, which can cost more than on a wide face at this coverage. Only a metal atom that is added, bare or in a complex, may bond to spectators, and not if one of its ligands is their like. Any other bond to one counts as another species, and so as another step. Whether such a layer would form, or last at a process's temperature, isn't tested here. Each reactant and product is at its lowest found, in a cell of its own with the whole layer. But Ni(CO)4* was sought by landing the free molecule, so a lower form may lie behind a barrier. A path may pass through such a form, and the values still count from the given one.", "the_layer_alone_in_rev-vdW-DF2": {"copies_by_their_bonds": {"C to 1 Al and 2 Ni": 2, "C to 1 Al": 1}}, "search": "The learned potential PET-MAD began 18 scans and 40 guesses with the bonds half made, tried tops in 64 further arrangements of the spectators, and refined the lowest. DFT tried 3 of its lowest paths, and a lower one may exist. Moves between sites, of the spectators too, are taken to be faster than the step.", "known_errors": ["Against 15 barriers of small molecules on Ru, Rh, Ir and NiAl, derived from measurements (three are those of functionals that match molecular beams, one of them RPBE), the mean absolute error was 0.41 eV (46% of the mean size) in rev-vdW-DF2, 0.50 (55%) in r²SCAN+rVV10, 0.35 (39%) in optB88-vdW and 0.16 (18%) in RPBE. On average rev-vdW-DF2 put the 7 from the gas 0.56 eV (77%) too low, the 5 splittings on the surface 0.29 eV (31%) too low and the 3 recombinations 0.28 eV (22%) too high. In rev-vdW-DF2, 29 differences between them of over 0.2 eV (0.87 on average) were 58% off, and 86% had the right sign. So rev-vdW-DF2 missed our pass mark (0.2 eV and 25%, with differences under 50% off and 85% right in sign). RPBE met it. Trends between faces are barely tested. No measured case had a halogen, a precursor or a large ligand, or was on Mo or a silicide.", "In all 26 whole reactions that were checked against tabulated enthalpies (of metal halides, carbonyls and RuO₄), all four methods put the way from the gaseous precursor to the film too far uphill, by a mean 1.6 to 1.9 eV a molecule (47% to 57% of the mean size). Their spread doesn't show this error, and how it's shared among the steps is unknown.", "That check is of clean faces. Among spectators only two values were checked, water's binding among O on Ru and CO's barrier to burning among O on Rh (with 0.44 of a layer, against the measured 0.5), and the mean absolute error was 0.18 eV (20% of the mean size) in rev-vdW-DF2, 0.33 (37%) in r²SCAN+rVV10, 0.18 (21%) in optB88-vdW and 0.27 (30%) in RPBE. These are too few for a pass.", "A lower arrangement may exist. A fragment that is no step's reactant has seldom had such a start.", "Of 161 random states and tops on covered faces, a search twice as long from another seed found one lower by over 0.1 eV for 29 (18%), by 1.12 eV at most, and only a higher one for 25. It found one for 1 of the 2 that had none.", "In 14 random cases with no spin in the narrower cells, VASP's r²SCAN+rVV10 gave the saddles' heights over their two ends within 0.008 eV of this program's on average (1.0% of their mean size), and 0.04 eV at worst."], "outcome": "The top is a saddle that was converged on DFT's forces, with a negative curvature along its mode. DFT relaxations from its two sides gave the structures before and after it. Those could stop at 0.05 eV/Å, so either may be a shelf and no true minimum.", "top_above_the_reactants_eV": {"covered": {"rev-vdW-DF2": 0.09, "r²SCAN+rVV10": 0.13, "optB88-vdW": 0.06, "RPBE": 0.02, "range": "0.11 eV, of values near zero (0.07 eV without RPBE)"}, "clean": {"rev-vdW-DF2": 0.0, "r²SCAN+rVV10": 0.0, "optB88-vdW": 0.0, "RPBE": 0.0}}, "top_above_the_free_molecule_eV": {"covered": {"rev-vdW-DF2": -1.76, "r²SCAN+rVV10": -2.15, "optB88-vdW": -1.74, "RPBE": -0.18, "range": "1.97 eV, 135% of their mean size (0.41 eV without RPBE)", "signs": "agree"}, "clean": {"rev-vdW-DF2": -1.73, "r²SCAN+rVV10": -2.12, "optB88-vdW": -1.66, "RPBE": -0.39}}, "rise_of_the_top_from_the_clean_face_eV": {"rev-vdW-DF2": -0.04, "r²SCAN+rVV10": -0.03, "optB88-vdW": -0.08, "RPBE": 0.21, "range": "0.29 eV, of values near zero (0.05 eV without RPBE)", "signs": "differ, but only by RPBE's"}, "entrance": "PET-MAD pressed the molecule through the layer onto the slab and lifted it off in several ways, and DFT relaxed only the highest point of the lowest one or two, with the height of its centre held and springs that keep its bonds from stretching far, which can raise it. A point whose layer then moved by over 0.8 Å is passed over, so the easiest way in may be lower. It lay 4.1 Å from the slab, and at -0.30 eV against the free molecule in rev-vdW-DF2. So no clear barrier over the gas was seen, but the potential may hide one further in.", "rates": {"about": "By transition-state theory, at kT/h over the highest in free energy of the top and the two sides, with no tunnelling, diffusion or count of equivalent paths. Where two fragments meet, a constant is per site, and is to be multiplied by both coverages. The adsorbate's atoms vibrate harmonically on a rigid slab, with imaginary modes and those under 50 cm⁻¹ raised to that, which understates the entropy of what is loosely bound. They leave out the layer's own vibrations and the entropy of its arrangements. The products apart have no energy here, so no rise to them is counted.", "°C": [200, 300, 400], "forward": {"rev-vdW-DF2_zero_point_change_to_the_top_eV": -0.01, "rev-vdW-DF2_prefactor_over_the_top_at_300_°C_per_s": "3.0e+12", "log10_rate_constant_per_s": {"rev-vdW-DF2": [11.6, 11.8, 11.9], "r²SCAN+rVV10": [11.2, 11.4, 11.6], "optB88-vdW": [11.9, 12.0, 12.1], "RPBE": [12.3, 12.3, 12.4], "range": [1.1, 0.9, 0.8], "range_without_RPBE": [0.7, 0.6, 0.5]}}, "from_the_gas": {"about": "Of an ideal gas that is trapped at every collision, and then either leaves or takes this step, on 15 sites a nm². It assumes a free way to where the path begins, which may be a ready hole in the layer, so the real chance may be orders of magnitude lower.", "collisions_per_site_and_s_at_10_Pa": [6200.0, 5600.0, 5200.0], "log10_chance_per_collision_if_the_way_in_is_free": {"rev-vdW-DF2": [0.0, 0.0, 0.0], "r²SCAN+rVV10": [0.0, 0.0, 0.0], "optB88-vdW": [0.0, 0.0, 0.0], "RPBE": [-3.8, -4.0, -4.1], "range": [3.8, 4.0, 4.1], "range_without_RPBE": [0.0, 0.0, 0.0]}}}, "in_rev-vdW-DF2": {"apart": {"Ni(CO)4*": "Ni to 2 Al and 2 Ni; C to 1 Ni (×2)"}, "along_the_path": {"before": {"eV_against_the_top_on_the_structures_mesh": -0.01, "parting_Ni1–C2_Å": 2.15, "bonded": "Ni to 2 Al and 2 Ni; C to 1 Ni (×2)"}, "top": {"eV_against_the_top_on_the_structures_mesh": 0.0, "parting_Ni1–C2_Å": 2.41, "bonded": "Ni to 2 Al and 2 Ni; C to 1 Ni (×2)"}, "after": {"eV_against_the_top_on_the_structures_mesh": -0.18, "parting_Ni1–C2_Å": 3.17, "bonded": "Ni to 2 Al and 2 Ni; C to 1 Al and 2 Ni; C to 1 Ni"}}, "at_the_top": {"bonds_to_the_slab_Å": {"Ni1–Ni(s)": [2.49, 2.55], "Ni1–Al(s)": [2.69, 2.71], "C2–Ni(s)": [1.77], "C6–Ni(s)": [1.82]}, "own_bonds_Å": {"C2–O3": 1.17, "Ni1–C4": 1.8, "C4–O5": 1.15, "Ni1–C6": 2.04, "C6–O7": 1.18, "Ni1–C8": 1.8, "C8–O9": 1.15}, "bader_charge_e": -1.04, "bader_charges_e": {"Ni1": 0.18, "C2": 0.71, "O3": -1.12, "C4": 0.89, "O5": -1.11, "C6": 0.73, "O7": -1.11, "C8": 0.9, "O9": -1.11}, "work_function_eV": {"the_layer_alone": 4.3, "with_it": 4.8}, "wavenumbers_cm-1": "22i 46 54 76 82 85 91 102 118 146 211 278 284 339 370 389 393 422 422 445 460 471 485 1811 1855 1983 2010", "to_the_nearest_spectators_Å": ["O3–H(l) 2.51", "C2–H(l) 2.76", "C6–H(l) 2.77"], "structure_Å": "Ni1 0.00 0.00 1.62; C2 1.44 1.92 1.43; O3 1.80 2.35 2.46; C4 1.30 -0.74 2.61; O5 2.07 -1.17 3.36; C6 -1.14 -1.69 1.55; O7 -1.51 -2.29 2.49; C8 -1.11 0.96 2.65; O9 -1.79 1.52 3.40; Al(s) -1.58 1.18 -0.25; Al(s) 1.64 -1.09 -0.21; Ni(s) 1.00 1.46 -0.22; Ni(s) -0.99 -1.35 -0.23; H(l) 1.69 4.86 2.37; H(l) -0.35 3.95 1.96; H(l) -3.76 -0.91 1.96"}}, "notes": ["The clean face's top is no saddle."], "doubts": ["Some of these results are doubtful; see the notes after them."], "notes_on_the_results": {"doubts": ["On PET-MAD 13 of 56 starts of Ni(CO)4* broke up, so it may split where it reaches the slab, as most of those starts put it in a ready hole in the layer. Its state is only the lowest that stayed whole."]}, "run_times": ["a search for a fragment's layers with the learned potential PET-MAD (128 atoms): 3,520 s on 16 vCPUs (AMD EPYC).", "anneals by molecular dynamics, and relaxations with a learned potential, and not DFT (76 atoms): 94 s on one shared H100.", "relaxations with a learned potential, and not DFT (76 atoms): 1 s on one shared H100.", "rev-vdW-DF2 relaxation of a slab in our DFT code, 5 runs (76 atoms): 24 to 61 s each on 16 vCPUs (AMD EPYC).", "rev-vdW-DF2 single point on a slab in our DFT code, with a search for lower electronic states, 3 runs (76 to 85 atoms): 34 to 213 s each on 16 vCPUs (AMD EPYC, Intel Xeon).", "a search for a fragment's poses with the learned potential PET-MAD (73 atoms): 738 s on 16 vCPUs (AMD EPYC).", "a search for a step's saddles with the learned potential PET-MAD, 2 runs (73 to 85 atoms): 1,788 to 2,562 s each on 16 vCPUs (AMD EPYC).", "a search for a fragment's poses among spectators with the learned potential PET-MAD (85 atoms): 804 s on 16 vCPUs (Intel Xeon).", "rev-vdW-DF2 search for a saddle and its ends in our DFT code, with the learned potential PET-MAD choosing the steps (85 atoms): 1,039 s on 16 vCPUs (AMD EPYC).", "r²SCAN+rVV10 single point on a slab in our DFT code, with a search for lower electronic states, 2 runs (76 to 85 atoms): 69 to 142 s each on 16 vCPUs (AMD EPYC).", "optB88-vdW single point on a slab in our DFT code, with a search for lower electronic states, 2 runs (76 to 85 atoms): 27 to 74 s each on 16 vCPUs (AMD EPYC).", "RPBE single point on a slab in our DFT code, with a search for lower electronic states, 2 runs (76 to 85 atoms): 24 to 77 s each on 16 vCPUs (AMD EPYC, Intel Xeon).", "rev-vdW-DF2 force constants of an adsorbate by finite differences in our DFT code, 2 runs (85 atoms): 372 to 492 s each on 16 vCPUs (AMD EPYC)."]}